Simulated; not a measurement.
{"formula": "CaCu3Ga2Ru2O12", "space_group": "Pn-3", "property": "band gap", "method": {"name": "HSE06, without phonons or spin–orbit coupling", "program": "dft", "known_error": "In our tests on 44 magnetic insulators of 3d metals, HSE06 missed the measured gap, mostly an edge of absorption, by 0.7 eV on average, and was usually too wide."}, "notes": ["The remaining notes are on the crystal's structure and ground state.", "r²SCAN can choose the wrong magnetic order, or give one to a crystal that really has none."], "caution": "Some of these results are doubtful; see the notes after them.", "structure": {"origin_choice": 2, "cell": {"a": 7.361}, "sites": [["Ca", "2a", 0.25, 0.25, 0.25], ["Cu", "6d", 0.25, 0.75, 0.75], ["Ga", "4b", 0, 0, 0], ["Ru", "4c", 0.5, 0.5, 0.5], ["O", "24h", 0.0561, 0.5743, 0.7513]], "relaxed_in": "r²SCAN", "starting_structure": "a calculated one from the Alexandria database"}, "values": {"band_gap_eV": 1.83, "gap_type": "direct", "valence_top_at": "Γ", "conduction_bottom_at": "Γ", "least_direct_gap_eV": 1.83}, "ground_state": {"method": "r²SCAN", "program": "dft", "energy_above_hull_meV_per_atom": 0, "band_gap_eV": 0.51, "magnetic_order": "ferrimagnetic"}, "notes_on_the_results": {"notes": ["Both edges belong to the minority spin.", "The valence bands are as high at R, to within 0.01 eV.", "HSE06 can hold up moments and open a false gap in a compound of a 4d or 5d metal that is really a metal, as many ruthenates and molybdates are.", "The remaining notes are on the crystal's structure and ground state.", "Learned potentials relaxed some other structures of this formula and put them higher, and DFT didn't calculate them, so one may still be lower.", "The ground state leaves out spin–orbit coupling, which is strong on Ru, and can change or remove the moments, and with them the order and any gap."]}, "run_times": {"this_property": ["HSE06 single point with band energies (40 atoms, 3×3×3 k-mesh, bands at 3 k-points, spin-polarised): 88 s on 32 vCPUs (Intel Xeon)."]}}